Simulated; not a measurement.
{"formula": "Ac2ZrN2S2", "space_group": "I4/mmm", "property": "Bader charges", "method": {"name": "r²SCAN, with Bader's analysis of the density", "program": "our DFT code", "known_error": "In our tests on over 100 crystals, our DFT code's and VASP's mean charges of an element differed by 0.01 e in the median, and by about 0.3 e at most, in perchlorates, where our DFT code's match a calculation with all the electrons."}, "notes": ["A Bader charge is not an oxidation state: in a salt it's usually smaller, and in an alloy it also counts how the atoms share the space.", "Our own script averages the atoms' charges, and gives any maximum of the density on a bond between two like atoms of a non-metal or metalloid to those atoms.", "The values leave out spin–orbit coupling.", "The remaining notes are on the crystal's structure and ground state.", "The gap in r²SCAN is typically 20 to 30% too narrow, by our tests."], "values": {"mean_charges_e": {"Ac": 2.07, "Zr": 2.3, "N": -1.83, "S": -1.39}, "mean_basin_volumes_Å3": {"Ac": 22.7, "Zr": 10.8, "N": 14.7, "S": 28.8}}, "structure": {"cell": {"a": 4.342, "c": 15.209}, "sites": [["Ac", "4e", 0, 0, 0.3798], ["Zr", "2a", 0, 0, 0], ["N", "4c", 0, 0.5, 0], ["S", "4e", 0, 0, 0.1748]], "relaxed_in": "r²SCAN", "starting_structure": "a calculated one from the Alexandria database"}, "ground_state": {"method": "r²SCAN", "program": "our DFT code", "energy_above_hull_meV_per_atom": 0, "magnetic_order": "none"}, "run_times": {"this_property": ["Our DFT code, r²SCAN single point with Bader charges (7 atoms, 288 k-points): 14 s on 4 vCPUs (Intel Xeon)."]}}